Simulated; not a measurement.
{"formula": "LaRuGe2", "space_group": "Pnma", "property": "electric field gradients and quadrupole couplings", "method": {"name": "r²SCAN", "program": "dft", "known_error": "In our tests on 74 crystals, 83 quadrupole couplings of various elements lay typically 10% from the measured ones, and within 25% four times in five, though small ones can be far off."}, "notes": ["The gradients are for atoms at rest. Vzz is the tensor's principal value of largest size. A coupling is the size of eQVzz/h, for the isotope's tabulated quadrupole moment Q (Stone, IAEA, INDC(NDS)-0833, 2021). A site's number counts its element's sites in the structure's order."], "caution": "Some of these results are doubtful; see the notes after them.", "structure": {"cell": {"a": 7.207, "b": 4.339, "c": 10.514}, "sites": [["La", "4c", 0.1679, 0.25, 0.125], ["Ru", "4c", 0.4885, 0.25, 0.8897], ["Ge", "4c", 0.1398, 0.25, 0.8181], ["Ge", "4c", 0.1748, 0.25, 0.4201]], "relaxed_in": "r²SCAN", "starting_structure": "a calculated one from the Alexandria database"}, "values": {"sites": {"La": {"Vzz_1e21_V_per_m2": -4.14, "asymmetry": 0.48, "Vzz_axis": "at 57° to its shortest bond (to Ge)", "isotope": "139La", "quadrupole_coupling_size_MHz": 20.6, "highest_NQR_line_MHz": 4.31}, "Ru": {"Vzz_1e21_V_per_m2": -4.37, "asymmetry": 0.19, "isotope": "101Ru", "quadrupole_coupling_size_MHz": 48.6, "highest_NQR_line_MHz": 14.5}, "Ge1": {"Vzz_1e21_V_per_m2": 12.2, "asymmetry": 0.51, "isotope": "73Ge", "quadrupole_coupling_size_MHz": 57.8, "highest_NQR_line_MHz": 9.43}, "Ge2": {"Vzz_1e21_V_per_m2": -2.01, "asymmetry": 0.36, "isotope": "73Ge", "quadrupole_coupling_size_MHz": 9.53, "highest_NQR_line_MHz": 1.57}}}, "ground_state": {"method": "r²SCAN", "program": "dft", "energy_above_hull_meV_per_atom": 39, "magnetic_order": "none"}, "notes_on_the_results": {"notes": ["At Ru, Ge1 and Ge2, a coarser mesh of k-points may change the gradient by up to a quarter, or by 0.04 × 10²¹ V/m² where it is small.", "The remaining notes are on the crystal's structure and ground state.", "Another structure of this formula, one built by analogy with a form of LaRuSi₂, in space group P2_1/m, lies 35 meV per atom below the crystal."]}, "run_times": {"this_property": ["r²SCAN single point with electric field gradients, 2 runs (16 atoms): 20 s (288 k-points) and 35 s (600 k-points) on 16 vCPUs (Intel Xeon)."]}}